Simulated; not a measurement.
{"formula": "EuCrF6", "space_group": "Fm-3m", "property": "magnetic ground state among collinear orders", "method": {"name": "r²SCAN+U (U = 1 eV on Cr)", "program": "dft", "known_error": "On oxides and halides with a U in our tests, it told rightly whether a magnet has a net moment or is an antiferromagnet in 158 of 184, missed measured ordered moments by 0.3 μB on average, and gave an order to 10 of 11 that really have none. Its competing phases and elements may have used any of our builds. Put on one zero, their energies agreed within 0.13 meV per atom in nine of ten, but about one magnetic run in fifty ended in another state."}, "notes": ["The moments are spins alone, and a site's is that within a sphere whose radius is about 0.4 of its atom's shortest bond.", "r²SCAN puts Eu's filled 4f levels too high, which narrows the gap of a compound of divalent Eu or closes it, and its volume can be 5% too small. It also binds trivalent Eu too weakly, by about 0.6 eV for each Eu atom beyond its usual error, in our test against measurement.", "Beside the open 4f shell of trivalent Ce, Eu or Yb, the gap in r²SCAN+U usually opens at the 4f levels, and was 4 to 8 times too narrow in our tests on five oxides."], "caution": "Some of these results are doubtful; see the notes after them.", "structure": {"cell": {"a": 8.274}, "sites": [["Eu", "4a", 0, 0, 0], ["Cr", "4b", 0.5, 0.5, 0.5], ["F", "24e", 0.27, 0, 0]], "relaxed_in": "r²SCAN+U (U = 1 eV on Cr)", "starting_structure": "a calculated one, made by putting other elements into a structure from the Materials Project or the Crystallography Open Database and relaxing it with the learned potential PET-OMat"}, "values": {"magnetic_order": "ferromagnetic", "kind_of_order_is_decided_in_this_method": false, "net_moment_μB_per_formula_unit": 9.0, "magnetisation_T": 0.74, "site_moments_μB": {"Eu": 5.91, "Cr": 2.37}, "list_of_orders_from_another_structure_or_filling": [{"order": "parallel spins", "energy_meV_per_magnetic_atom": 0}, {"order": "spins opposed in 2/3 of the Cr–Cr pairs at 5.83 Å and 1/3 of the Cr–Eu pairs at 4.14 Å", "energy_meV_per_magnetic_atom": 0.5}, {"order": "spins opposed in 1/3 of the Cr–Cr pairs at 5.83 Å and 1/3 of the Cr–Eu pairs at 4.14 Å", "energy_meV_per_magnetic_atom": 1.5}, {"order": "Cr opposed to Eu (spins opposed in none of the Cr–Cr pairs at 5.83 Å and all of the Cr–Eu pairs at 4.14 Å)", "energy_meV_per_magnetic_atom": 12.0}, {"order": "spins opposed in all of the Cr–Cr pairs at 5.83 Å and half of the Cr–Eu pairs at 4.14 Å", "energy_meV_per_magnetic_atom": 120}]}, "ground_state": {"method": "r²SCAN+U", "program": "dft", "energy_above_hull_meV_per_atom": 59}, "notes_on_the_results": {"notes": ["By their coarse meshes of k-points, the list's energies can be several meV off.", "The runs in the list of orders had another structure, spin state or filling of the orbitals than the ground state, so their energies don't measure the coupling of its spins.", "Another structure of this formula, one built by analogy in space group R-3, lies 10 meV per atom below the crystal.", "Its Eu has a moment of about 6 μB, which marks it as trivalent, or nearly so. The real trivalent ion has no moment in its ground state, since its orbital moment, which is left out here, cancels its spin. r²SCAN+U also puts its one empty majority-spin 4f level at or just above the Fermi level, which closes any real gap or makes it far too narrow.", "The magnetic order is undecided, since the lowest states are too close to rank with confidence. One of them has opposed spins and no net moment, and the values are for another.", "This is the lowest state found from 20 collinear starts. The list's distances and energies, per Eu or Cr atom, are from rougher runs with fewer k-points, on one structure close to the final one. With the two compared states relaxed and with the full k-points, the best other state lies 0.6 meV per Eu or Cr atom higher. The list leaves out further states, from +1.6 up. In the list, the state at +120 is a metal.", "Parallel spins gain 158 meV per Eu or Cr atom on leaving the crystal's symmetry, under which the electrons share a degenerate level's orbitals equally. That comes from filling some of those orbitals rather than others, together with the distortion, and mostly from the filling if the atoms hardly move.", "A distortion to a lower symmetry strains the crystal by up to 0.9%, which is averaged out in the structure that is given.", "The electrons with a U may settle in several states, and this is the lowest that a search found in this cell."]}}